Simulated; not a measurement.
{"formula": "Zn2PAt", "space_group": "I-42d", "property": "effective masses", "method": {"name": "r²SCAN+rVV10 without spin–orbit coupling or phonons, as the bare bands' conductivity masses, averaged over each edge's carriers at 300 K", "program": "The DFT code and BoltzTraP2 26.3.1", "known_error": "Without spin–orbit coupling, masses in compounds of Tl, Pb, Bi, Po or At can be far off, and in our tests on two lead chalcogenides were about four times the measured ones or more."}, "notes": ["A carrier's mass is the harmonic mean over directions.", "The distance to the next band is the least at one k-point, among the states within 0.1 eV of the edge.", "Spin–orbit coupling on its heavy atoms can change the masses markedly.", "Spin–orbit coupling splits a degenerate valence top, and can make the holes' density-of-states mass lighter.", "The remaining notes are on the crystal's structure and ground state.", "Nearly all the compounds of At from which the hull is built are copies of like elements' compounds, so a missing competing phase is likelier than usual.", "Spin–orbit coupling, left out unless a result names it, is strong in At. In our r²SCAN tests it raised four astatides' formation energies by 0.2 eV per At atom, lowered KAtF₄'s by as much, and narrowed the astatides' gaps by up to 0.9 eV.", "The gap in r²SCAN+rVV10 is typically 20 to 30% too narrow, by our tests.", "With spin–orbit coupling a gap in r²SCAN+rVV10 is usually too narrow, so it needn't be nearer the real one than the gap without."], "values": {"electron_mass_mₑ": 0.13, "electron_masses_by_direction_mₑ": {"in the ab plane": 0.12, "along c": 0.14}, "electron_density_of_states_mass_mₑ": 0.12, "effective_density_of_conduction_states_at_300_K_per_cm3": 1.1e+18, "conduction_bottom_at": "Γ", "distance_to_the_next_conduction_band_eV": 0.36, "hole_mass_mₑ": 0.56, "hole_masses_by_direction_mₑ": {"in the ab plane": 0.52, "along c": 0.64}, "hole_density_of_states_mass_mₑ": 1.2, "effective_density_of_valence_states_at_300_K_per_cm3": 3.2e+19, "valence_top_at": "Γ", "distance_to_the_next_valence_band_eV": 0.0}, "structure": {"cell": {"a": 6.008, "c": 11.649}, "sites": [["Zn", "8d", 0.1526, 0.25, 0.125], ["P", "4a", 0, 0, 0], ["At", "4b", 0, 0, 0.5]], "relaxed_in": "r²SCAN+rVV10", "starting_structure": "a guess, made by putting other elements into another crystal's structure, with its cell estimated from like compounds, by learned potentials and a fit to DFT's volumes"}, "ground_state": {"method": "r²SCAN+rVV10", "program": "dft", "energy_above_hull_meV_per_atom": 0, "magnetic_order": "none"}, "notes_on_the_results": {"notes": ["Two bands meet at the valence top, to within 5 meV."]}, "run_times": {"this_property": ["r²SCAN+rVV10 single point with band energies (8 atoms, 75 k-points, bands at 30 k-points): 56 s on 4 vCPUs (Intel Xeon).", "r²SCAN+rVV10 single point with band energies, 5 runs (8 atoms, 75 k-points): from 14 s (bands at 128 k-points) to 46 s (bands at 320 k-points) on 16 vCPUs, summing to 2.0 min.", "BoltzTraP2, band interpolation and Boltzmann transport (8 atoms, 5 bands, 636 irreducible k-points): 16 s on 4 vCPUs (AMD EPYC).", "Together these used 37 vCPU-minutes."]}}